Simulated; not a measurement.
{"formula": "SbOF3", "space_group": "P-1", "property": "Mössbauer parameters", "of": {"nucleus": "121Sb"}, "method": {"name": "r²SCAN+rVV10", "program": "dft", "known_error": "In our tests its isomer shifts missed 16 measured ones by 0.5 mm/s on average, and its quadrupole couplings missed 83 measured ones of various elements, three of them Sb's, by 10% in the median."}, "notes": ["The parameters are for atoms at rest. Velocities are for the γ ray of 37.13 keV. The coupling is eQVzz, for the ground level's tabulated quadrupole moment Q of −543 mb (Stone, IAEA, INDC(NDS)-0833, 2021). A site's number counts its element's sites in the structure's order.", "The isomer shift is against InSb, from the density at the nucleus by a straight line that is fitted to the measured shifts of 16 sites. In our tests that line put InSb itself at +0.47 mm/s, and not at zero. How well it ranks similar crystals hasn't been tested.", "Spin–orbit coupling is left out, which can move the gradients at and beside Sb. In our tests it moved some heavy elements' by next to nothing, and Bi's in Bi₂Se₃ by over half.", "Where the asymmetry is near 1, the signs and Vzz's axis say little.", "The remaining notes are on the crystal's structure and ground state.", "The gap of a halide in r²SCAN+rVV10 is typically 25 to 35% too narrow, by our tests."], "caution": "The crystal's structure or ground state is in some doubt; see the notes after the results.", "structure": {"cell": {"a": 5.428, "b": 7.787, "c": 8.277, "alpha": 95.45, "beta": 115.01, "gamma": 100.42}, "sites": [["Sb", "2i", 0.0284, 0.0281, 0.2103], ["Sb", "2i", 0.0877, 0.3159, 0.5736], ["O", "2i", -0.1288, 0.1097, 0.6031], ["O", "2i", -0.0315, 0.2312, 0.3215], ["F", "2i", -0.0641, 0.1413, -0.0159], ["F", "2i", 0.2336, 0.559, 0.5191], ["F", "2i", 0.184, 0.4475, 0.8003], ["F", "2i", 0.3437, 0.1038, 0.9062], ["F", "2i", 0.4011, 0.1292, 0.2699], ["F", "2i", 0.4458, 0.2766, 0.6463]], "relaxed_in": "r²SCAN+rVV10", "starting_structure": "a calculated one from the Materials Project"}, "values": {"sites": {"Sb1": {"isomer_shift_mm_per_s": 8.84, "quadrupole_coupling_mm_per_s": 4.56, "Vzz_1e21_V_per_m2": -10.4, "asymmetry": 0.83, "Vzz_axis": "at 13° to its shortest bond (to F)"}, "Sb2": {"isomer_shift_mm_per_s": 8.75, "quadrupole_coupling_mm_per_s": 6.86, "Vzz_1e21_V_per_m2": -15.6, "asymmetry": 0.73, "Vzz_axis": "along its bonds to F and O"}}, "mean_isomer_shift_mm_per_s": 8.79}, "ground_state": {"method": "r²SCAN+rVV10", "program": "dft", "energy_above_hull_meV_per_atom": 33, "magnetic_order": "none"}, "notes_on_the_results": {"notes": ["By Löwdin's projections, Sb1's valence shell holds 0.93 s and 1.55 p electrons, of which the p orbital along the axis of Vzz holds 0.50 electrons, and the two across it 0.53 each on average; Sb2's valence shell holds 0.93 s and 1.55 p electrons, of which the p orbital along the axis of Vzz holds 0.52 electrons, and the two across it 0.51 each on average. These counts move charge from anions to cations, so they compare only between sites with like neighbours, and to about 0.03 electron. In our tests an imbalance of under 0.2 electron followed the gradient poorly. In a few test crystals an s electron was worth about −19 mm/s of shift, and a p electron +1.", "The remaining notes are on the crystal's structure and ground state.", "The crystal's relaxation moved far from the starting structure.", "Another structure of this formula, one built by analogy with a form of IOF₃, in space group P2_12_12_1, whose strongest bonds, judged by their lengths, form a three-dimensional network, lies 27 meV per atom below the crystal."]}, "run_times": {"this_property": ["r²SCAN+rVV10 single point with electric field gradients (20 atoms, 140 k-points): 17 s on 16 vCPUs (AMD EPYC).", "r²SCAN+rVV10 single point (20 atoms, 140 k-points): 22 s on 16 vCPUs (AMD EPYC).", "Together these used 10 vCPU-minutes."]}}